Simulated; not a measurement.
{"formula": "ZnTe", "space_group": "F-43m", "property": "sound speeds, the Debye temperature, and rough estimates of the thermal conductivity", "method": {"name": "Christoffel's equation for sound, starting from the crystal as relaxed in AM05", "program": "VASP 6.6.1", "run_in": "AM05", "by_quantity": ["Debye temperature, longitudinal speed of sound, transverse speed of sound: AM05, from the elastic constants"], "in_general": "The elastic constants, from strained cells in the ground state's own method, give the speeds and the Debye temperature. Cahill's model gives the conductivity of a glass, and Slack's formula a rough one for the crystal, with no scattering calculated and the anharmonicity guessed from Poisson's ratio. In our test on 51 measured crystals, with r²SCAN's elastic constants, Slack's was typically off by a factor of 2.6, either way. The ground state's own program gives the stresses. Our own scripts fit the elastic constants to them, and apply the published formulas."}, "values": {"longitudinal_sound_speed_of_a_polycrystal_in_km/s": 3.76, "shear_sound_speed_of_a_polycrystal_in_km/s": 2.09, "Debye_mean_of_the_sound_speeds_in_km/s": 2.31, "highest_sound_speed_in_any_direction_in_km/s": 4.01, "lowest_sound_speed_in_any_direction_in_km/s": 1.69, "acoustic_impedance_of_a_polycrystal_in_MRayl": 21.3, "Debye_temperature_from_the_elastic_constants_in_K": 225, "least_lattice_thermal_conductivity_at_300_K_by_Cahill's_model_in_W/(m_K)": 0.46, "lattice_thermal_conductivity_at_300_K_by_Slack's_formula_in_W/(m_K)": 8.3}, "structure": {"cell": {"a": 6.094}, "sites": [["Zn", "4a", 0, 0, 0], ["Te", "4c", 0.25, 0.25, 0.25]], "relaxed_in": "AM05", "starting_structure": "a measured one from the Crystallography Open Database"}, "notes_on_the_results": {"notes": ["Sound, from the elastic constants by VASP's AM05: in a polycrystal 3.76 km/s lengthwise and 2.09 in shear, from a bulk modulus of 47.1 GPa, a shear modulus of 24.7 GPa and a density of 5.66 g/cm³. Its acoustic impedance is 21.3 MRayl.", "The three waves' speeds in km/s are 3.48, 2.41 and 2.41 along a. Over all directions they range from 1.69 to 4.01.", "Debye temperature: 225 K, from a mean speed of 2.31 km/s, which is over the single crystal's directions and weights the slowest waves most.", "Cahill's model gives 0.46 W/(m K) at 300 K for the conductivity that its lattice would have as a glass, which is roughly the least that it could have.", "Slack's formula gives 8.3 W/(m K) at 300 K, for 2 atoms in the primitive cell and a Grüneisen parameter of 1.64, which is only guessed from Poisson's ratio, 0.28. No scattering of phonons was calculated."]}, "run_times": {"this_calculation": ["The learned potential PET-OMat, finite-difference Hessian to precondition DFT's relaxation, 2 runs (2 atoms): 8 s each on 4 vCPUs (AMD EPYC).", "VASP, AM05 relaxation in a fixed cell for the elastic constants, 2 runs (2 atoms, 7×7×7 k-mesh, 2 steps): 20 to 23 s each on 16 vCPUs (AMD EPYC).", "Together these used 13 vCPU-minutes."]}}